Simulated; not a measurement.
{"formula": "CaAs", "space_group": "P-62m", "property": "quasiparticle band gap", "method": {"name": "G₀W₀ from HSE06, without phonons or spin–orbit coupling", "program": "dft", "known_error": "In our tests on six crystals whose gaps in r²SCAN are too narrow to start from, G₀W₀ from HSE06 without spin–orbit coupling was 0.1 to 0.5 eV wider than the measured gap."}, "notes": ["The DFT code gives the quasiparticle levels, and our own scripts extrapolate them in plane waves and k-points and interpolate them onto a denser mesh of k-points."], "caution": "The crystal's structure or ground state is in some doubt; see the notes after the results.", "values": {"band_gap_eV": 0.89, "gap_type": "indirect", "valence_top_at": "Γ", "conduction_bottom_at": "A", "least_direct_gap_eV": 2.01, "least_direct_gap_at": "Γ", "numerical_error_eV": 0.05, "quasiparticle_weight_at_valence_top": 0.78, "quasiparticle_weight_at_conduction_bottom": 0.79, "gap_between_the_same_states_in_HSE06_eV": 0.4, "gap_between_the_same_states_with_bare_exchange_eV": 4.8}, "structure": {"cell": {"a": 7.831, "c": 5.884}, "sites": [["Ca", "3f", 0.3156, 0, 0], ["Ca", "3g", 0.6496, 0, 0.5], ["As", "2e", 0, 0, 0.2879], ["As", "4h", "1/3", "2/3", 0.2171]], "relaxed_in": "r²SCAN+rVV10", "starting_structure": "a measured one from the Crystallography Open Database"}, "ground_state": {"method": "r²SCAN+rVV10", "program": "dft", "energy_above_hull_meV_per_atom": 0, "band_gap_eV": 0.07, "magnetic_order": "none"}, "notes_on_the_results": {"notes": ["On 216 k-points, with the screening and the empty bands cut off at 100 eV, G₀W₀'s gap is an unconverged 0.85 eV. Extrapolating the mesh, from 72 and 216 points, changes that by 0.00 eV. Extrapolating the basis, by runs with harder PAW files and cutoffs of up to 260 eV on a coarser mesh, and by a remainder that is fitted to higher cutoffs in small cells, changes it by +0.05 eV. The numerical error is about ±0.05 eV, mostly from the basis.", "Spin–orbit coupling leaves r²SCAN with little or no gap, so its effect isn't estimated.", "The remaining notes are on the crystal's structure and ground state.", "Learned potentials relaxed some other structures of this formula and put them higher, and DFT didn't calculate them, so one may still be lower."]}, "run_times": {"this_property": ["G₀W₀@HSE06 quasiparticle energies with their ground state, 4 runs (12 atoms): from 27 s (2 k-points, 838 bands, 105 eV screening cutoff) to 85 s (2 k-points, 3,050 bands, 260 eV screening cutoff) on 16 vCPUs (AMD EPYC), summing to 3.6 min.", "G₀W₀@HSE06 quasiparticle energies with their ground state, 2 runs (12 atoms, 785 bands, 100 eV screening cutoff): 1.8 min (72 k-points) and 4.5 min (6×6×6 k-mesh) on 60 vCPUs (Intel Xeon).", "G₀W₀@HSE06 quasiparticle energies with their ground state (12 atoms, 2 k-points, 785 bands, 100 eV screening cutoff): 25 s on 4 vCPUs (AMD EPYC).", "r²SCAN+rVV10 single point with band energies, 2 runs (12 atoms, 96 k-points): 23 s (bands at 14 k-points) and 24 s (bands at 10 k-points) on 4 vCPUs (AMD EPYC).", "r²SCAN single point, 2 runs (12 atoms): 14 s (36 k-points) and 25 s (441 k-points) on 4 vCPUs (AMD EPYC).", "r²SCAN single point with band energies (12 atoms, 96 k-points, bands at 65 k-points): 18 s on 16 vCPUs (AMD EPYC).", "r²SCAN single point with band energies, 3 runs (12 atoms, 96 k-points): from 14 s (bands at 6 k-points) to 22 s (bands at 12 k-points) on 4 vCPUs (AMD EPYC), summing to 51 s.", "r²SCAN+SOC single point with band energies (12 atoms, 80 k-points, with a search for the band edges over many further k-points): 34 s on 16 vCPUs (AMD EPYC).", "Together these used 7.7 vCPU-hours."]}}